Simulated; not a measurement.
{"formula": "AsSe", "space_group": "Pmma", "property": "orbital make-up of the electronic states", "method": {"name": "r²SCAN+rVV10, with Löwdin's projections of the states", "program": "our DFT code", "known_error": "In our tests on 61 crystals, our DFT code and VASP agreed within 0.05 eV on a centre and 1 point on a share nine times in ten, but another choice of orbitals often changes a share by 10 to 60% of itself, and typically moves a centre by 0.1 eV, or by 0.3 for an early metal's d and 0.7 for a metal's p."}, "notes": ["Our DFT code projects the states on free atoms' orbitals, made orthogonal by Löwdin's method, and our own script averages over energy, so counts and shares are approximate.", "A shell's centre is the mean energy of the middle 80% of its filled states, over all its element's atoms, and its marks are the means around their 10% and 90% points. Its count includes its share of the bonds, so a formally empty shell has one too.", "Energies are from the Fermi level, and states are counted down to −17 eV. A shell may have gaps between its marks, so its centre is a mean and needn't be a level. Weight in a distant band can pull a mark far out, and the centre too.", "Densities of states are of both spins, and are converged to about 5%, except beside narrow peaks and in dips. Those at the Fermi level are averaged over about 0.1 eV, so beside a steep edge they take in its tail.", "The rest of the states lies in shells that aren't named, such as most elements' outer s, or in no orbital, as between the atoms.", "These states are calculated without spin–orbit coupling, which would split Se 4p."], "values": {"filled_shells": {"As 4s": {"electrons_per_atom": 1.8, "centre_eV": -11.2, "lower_mark_eV": -15.6, "upper_mark_eV": -4.3}, "As 4p": {"electrons_per_atom": 3.0, "centre_eV": null, "lower_mark_eV": null, "upper_mark_eV": -1.6}, "Se 4p": {"electrons_per_atom": 4.3, "centre_eV": -3.5, "lower_mark_eV": -7.3, "upper_mark_eV": -1.4}}, "states_at_the_fermi_level_per_eV_per_atom": 0.1, "mean_states_per_eV_per_atom_in_ranges_from_the_fermi_level": {"−1.5 to 0 eV": 0.24, "−0.3 to 0 eV": 0.11, "0 to 0.3 eV": 0.09, "0 to 1.5 eV": 0.3}, "shares_at_the_fermi_level_percent": {"As 4p": 73, "Se 4p": 14, "As 4s": 8, "the rest": 5}, "states_at_the_fermi_level_per_eV_per_atom_of_its_element": {"As 4s": 0.016, "As 4p": 0.15, "Se 4p": 0.029}}, "structure": {"cell": {"a": 5.4, "b": 3.489, "c": 6.247}, "sites": [["As", "2e", 0.25, 0, 0.0135], ["Se", "2f", 0.25, 0.5, 0.2799]], "relaxed_in": "r²SCAN+rVV10", "starting_structure": "a calculated one from the Alexandria database"}, "ground_state": {"method": "r²SCAN+rVV10", "program": "our DFT code", "energy_above_hull_meV_per_atom": 105, "magnetic_order": "none"}, "notes_on_the_results": {"notes": ["Part of As 4p lies far down, among the s bands, which pull its lower mark down to −11.1 eV, and can pull its centre too, which comes out at −4.69 eV, so neither is given as a value.", "Within 1.5 eV of the Fermi level the density of states, per eV and atom and averaged over about 0.1 eV, is highest (0.77) at the upper end of that range. Within 1.5 eV of the Fermi level it is lowest (0.089) at +0.25 eV.", "The remaining notes are on the crystal's structure and ground state.", "Another structure of this formula, a measured one (COD 9013605) in space group P2_1/c, made of separate As₄Se₄ molecules, lies 100 meV per atom below the crystal."]}, "run_times": {"this_property": ["Our DFT code, r²SCAN+rVV10 single point with density of states (4 atoms, 420 k-points, 2,508-point k-mesh for the density of states): 11 s on 16 vCPUs (AMD EPYC)."]}}